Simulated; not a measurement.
{"property": "XPS core-level shifts at a defect", "host": "Hf₀.₅Zr₀.₅O₂ in hafnia's polar orthorhombic form, with Hf and Zr in alternate (001) planes", "formula": "HfZrO4", "space_group": "Pc", "defect": "Mg on a site of Hf next to N on a site of O", "symbol": "Mg_Hf–N_O(+3)", "charge": 3, "series": ["Core-level shifts of Mg in Hf₀.₅Zr₀.₅O₂ in hafnia's polar orthorhombic form, with Hf and Zr in alternate (001) planes", "Core-level shifts of the host's atoms around a guest on a site of Hf next to N on a site of O in Hf₀.₅Zr₀.₅O₂ in hafnia's polar orthorhombic form, with Hf and Zr in alternate (001) planes"], "method": "Every value is calculated by DFT, and not measured, in the plane-wave PAW program VASP 6.6.1. The cell has 144 sites, on a lattice from r²SCAN in our DFT code, with one mean-value k-point, a cutoff of 410 eV and the PAW files Hf_sv_GW, Mg_GW, N, O and Zr_sv. The start is the lowest state of this charge in an earlier search of many sites, shapes and spins, in r²SCAN and HSE06. Its relaxation is in the meta-GGA r²SCAN, as a closed shell. That state's bonds, charges and core levels are used to choose at most three atoms, within 5.5 Å of the defect. On that structure, r²SCAN, the screened hybrid HSE06 and the GGA PBEsol give each one's binding energy as the difference of two total energies (ΔSCF), without and with a whole core hole. Its electron leaves the cell, the valence electrons relax, and the atoms and the other core electrons are held. The hole has no spin, and there is no spin–orbit coupling. Such an energy holds a constant of the PAW file, so only its shift is given, from a reference in the same supercell. Our own code aligns each cell with the perfect one by its far atoms' core levels, and takes out the potential of a charged defect's images, as Kumagai and Oba's point charges (Phys. Rev. B 89, 195205) in the crystal's calculated static permittivity. Bader charges are from critic2, with the smooth valence density summed in the whole density's basins, so they can differ from all-electron ones. The warm-ups start from neutral atoms' density, which in a charged cell draws a harmless warning from VASP's mixer (BRMIX).", "definitions": "A positive shift is to a higher binding energy. It's that between two peaks of one sample, with one Fermi level, in the limit of few defects. A defect that moves the Fermi level also moves all the peaks together, which isn't counted. A charged defect's own potential is counted, with no screening by free carriers or by a nearby defect of the other sign. The initial-state part is from the Kohn–Sham core level in the ground state, and the screening part is the rest, which is negative where the electrons screen the hole better than at the reference. The final state is the one that an SCF with a closed shell reached, and there are no satellites, widths or intensities. Few atoms lie beside a dilute defect, so a shift doesn't show that its peak could be seen. A small v is a vacancy.", "lab_check": "This method missed its lab check, whose mark was a mean miss of 25%. On 36 shifts of a host's atom with one or two known bonds changed, r²SCAN's mean miss was 0.63 eV, or 56% of the measured shifts' mean size (59% in HSE06 and 52% in PBEsol). Of the 34 that were measured at 0.3 eV or more, it gave 33 the right sign and 1 almost no shift, but it gave the smaller shift of Si–H in silicon the wrong sign. All are lines of O, C, Si, Ge or As, so no metal's line was checked, and none was measured at a lone defect in a bulk crystal. They are of the same bond at a surface, at an interface or in a film, where its strain, screening and charge differ. Our shift was too large in 13 of the 14 where our defect was charged (mostly O–H), and too small in 15 of the 22 where it was neutral. On 6 shifts between two forms of a guest, mostly in heavily doped or implanted samples, r²SCAN's mean miss was 2.55 eV (89%), with every sign right. Most of that miss is from two shifts in SiO₂ between forms of opposite charge, which it made about 2.5 times too large.", "known_error": "In our tests in r²SCAN, a cell about twice as large moved 35 shifts at 16 charged defects by a mean 0.02 eV (1.5% of their mean size) and at most 0.08, and 12 shifts at 6 neutral ones by a mean 0.04 eV (6%) and at most 0.15, at a deep defect in silicon. A cutoff of 600 eV with harder PAW files for the light elements moved 20 shifts by a mean 0.01 eV (0.7%). Like atoms' core levels in the perfect cells differ by up to 0.04 eV, and mostly by under 0.01, so a shift of under 0.1 eV means little. Searching 61 defects again, with three times the random moves, found a lower state at 7 of their 183 stable charges (4%).", "notes": ["In our test on one pair of gas molecules, the frozen core of this PAW file for Mg made the Mg 2p shift 13% larger than all-electron ΔSCF's in PySCF."], "lines": [{"line": "N 1s", "atom": "N1", "which": "the defect's own N", "neighbours_in_r²SCAN": "2 O at 1.27 to 1.28 Å, 1 Hf at 2.37 Å and 1 Mg at 2.44 Å", "Bader_charge_in_r²SCAN_e": 0.44, "against": "the line of N_O(-1) in the same crystal", "no_value": {"r²SCAN": "With the core hole, a level was partly filled."}}, {"line": "Mg 2p", "atom": "Mg2", "which": "the defect's own Mg", "neighbours_in_r²SCAN": "6 O at 1.90 to 2.24 Å and 1 N at 2.44 Å", "Bader_charge_in_r²SCAN_e": 1.67, "against": "the line of Mg_Hf(-2) in the same crystal", "shift_eV": {"r²SCAN": 0.6, "HSE06": 0.68, "PBEsol": 0.56}, "agreement_between_methods": "The three methods agree on the sign. They span 0.12 eV, or 20% of their mean size.", "parts_in_r²SCAN_eV": {"initial_state": 0.76, "screening": -0.16}, "alignment_and_images_included_in_r²SCAN_eV": 0.72, "reference_sites_in_r²SCAN": [{"neighbours": "7 O at 2.06 to 2.52 Å", "Bader_charge_e": 1.71}]}, {"line": "O 1s", "atom": "O3", "which": "the O whose bonds the defect changes most, or one of several such, which is on or near a site of its own, 1.3 Å from the nearest part of the defect", "neighbours_in_r²SCAN": "1 N at 1.27 Å, 1 Mg at 2.16 Å and 1 Zr at 2.43 Å", "Bader_charge_in_r²SCAN_e": -0.69, "against": "the line of O on the same kind of site in the perfect crystal", "note": "With the hole the lowest empty level lies only 0.04 eV in r²SCAN and 0.03 eV in PBEsol above the highest filled one, at this k-point, and the far atoms feel only part of the charge that they do of a hole in the perfect crystal (57% in r²SCAN and 57% in PBEsol). So some charge may have fallen towards that hole, or another final state may lie close by, and this shift is less sure.", "shift_eV": {"r²SCAN": 4.25, "HSE06": 4.75, "PBEsol": 3.98}, "shift_from_the_mean_line_of_all_its_sites_eV": {"r²SCAN": 4.03, "HSE06": 4.51, "PBEsol": 3.75}, "agreement_between_methods": "The three methods agree on the sign. They span 0.77 eV, or 18% of their mean size.", "parts_in_r²SCAN_eV": {"initial_state": 4.55, "screening": -0.3}, "alignment_and_images_included_in_r²SCAN_eV": 0.34, "reference_sites_in_r²SCAN": [{"share": 0.25, "neighbours": "2 Hf at 2.12 to 2.24 Å and 2 Zr at 2.15 to 2.26 Å", "Bader_charge_e": -1.34, "shift_from_the_mean_eV": 0.21}, {"share": 0.25, "neighbours": "2 Hf at 2.13 to 2.25 Å and 2 Zr at 2.13 to 2.26 Å", "Bader_charge_e": -1.34, "shift_from_the_mean_eV": 0.23}, {"is_this_atom's": true, "share": 0.25, "neighbours": "2 Hf at 2.04 to 2.13 Å and 1 Zr at 2.17 Å", "Bader_charge_e": -1.32, "shift_from_the_mean_eV": -0.22}, {"share": 0.25, "neighbours": "2 Zr at 2.04 to 2.16 Å and 1 Hf at 2.13 Å", "Bader_charge_e": -1.32, "shift_from_the_mean_eV": -0.22}]}], "structure_in_r²SCAN": {"shape": "One N lies between the sites, with 2 O at 1.27 to 1.28 Å, 1 Hf at 2.37 Å and 1 Mg at 2.44 Å. One Mg lies 0.70 Å from a 7-fold site of Hf, with 6 O at 1.90 to 2.24 Å and 1 N at 2.44 Å. A 3-fold site of O is empty, 1.41 Å from the N and 2.65 Å from the Mg. Those two atoms are 2.44 Å apart. Of the host's other atoms, these have drawn apart: Hf–O from 2.14 to 3.04 Å. The empty site of O is of kind 3 of 4, which has 2 Hf at 2.04 to 2.13 Å and 1 Zr at 2.17 Å in the perfect crystal.", "largest_force_eV_per_Å": 0.03, "triplet_above_the_closed_shell_at_this_structure_and_k_point_eV": 1.81, "nearest_and_most_shifted_atoms": {"columns": "atom, x, y and z (Å from the defect's middle), Bader charge (e), and initial-state shift (eV; Hf 4f, Mg 2p, N 1s, O 1s and Zr 3d) from its own site in the perfect crystal, or for one of the defect's own atoms from its reference", "rows": ["N1 0.012 0.919 0.368 +0.44 +9.29", "Mg2 -0.964 -1.304 0.169 +1.67 +0.76", "O3 -0.940 0.762 -0.463 -0.69 +4.55", "O4 -0.239 0.357 1.486 -0.72 +4.32", "O5 -2.249 -1.694 1.516 -1.37 -0.04", "O6 0.378 -1.879 -1.128 -1.41 +0.22", "O7 -2.441 -1.700 -1.114 -1.36 +0.08", "O8 0.458 -2.009 1.487 -1.35 +0.27", "Hf9 1.951 2.279 0.249 +2.60 +0.50", "Zr10 1.593 -0.745 -2.523 +2.64 +0.43", "O11 0.416 3.073 1.503 -1.32 +0.67", "O12 3.343 0.998 -0.576 -1.33 +0.73", "O13 0.337 2.994 -1.083 -1.35 +0.63", "O14 -0.190 0.340 -3.068 -1.30 +0.43", "O15 -1.633 -3.930 -0.478 -1.33 +0.33", "O16 2.309 1.065 1.939 -1.32 +0.41", "Zr17 -1.205 2.227 2.820 +2.65 +0.81", "O18 -2.310 3.142 -1.041 -1.35 +0.72", "O19 3.092 3.478 1.451 -1.32 +0.75", "O20 -2.392 3.439 3.994 -1.31 +0.70"]}, "references": {"Mg_Hf(-2)": "One Mg lies on a 7-fold site of Hf, with 7 O at 2.06 to 2.52 Å.", "N_O(-1)": "One N lies on a 4-fold site of O, with 2 Hf at 2.09 to 2.18 Å, 2 Zr at 2.10 to 2.17 Å and 4 O at 2.57 to 2.69 Å. The site of O that holds N is of kind 1 of 4, which has 2 Hf at 2.12 to 2.24 Å and 2 Zr at 2.15 to 2.26 Å in the perfect crystal."}, "primitive_cell_Å": ["0.0000 5.0511 0.0000", "-0.0077 0.0000 5.0781", "5.2654 0.0000 -0.0080"], "supercell_matrix": [[-2, 1, -1], [1, -2, -1], [-1, -2, 1]], "nearest_image_Å": 12.5}, "run_times": ["r²SCAN relaxation in VASP, with core levels and a triplet's single point, 3 runs (144 atoms): 909 to 1,362 s each on 16 vCPUs (AMD EPYC).", "r²SCAN relaxation of the perfect cell in VASP, with core levels (144 atoms): 748 s on 16 vCPUs (AMD EPYC).", "r²SCAN single point in VASP, and its Bader charges in critic2, 4 runs (144 atoms): 228 to 322 s each on 16 vCPUs (AMD EPYC).", "r²SCAN single points without a core hole and with each, in VASP, from a semilocal warm-up, 4 runs (144 atoms): 450 to 1,158 s each on 16 vCPUs (AMD EPYC, Intel Xeon).", "HSE06 single point without a core hole, in VASP, from a semilocal warm-up, 3 runs (144 atoms): 1,276 to 1,603 s each on 16 vCPUs (AMD EPYC, Intel Xeon).", "HSE06 single point with a core hole, in VASP, from a semilocal warm-up, 7 runs (144 atoms): 953 to 2,092 s each on 16 vCPUs (AMD EPYC, Intel Xeon).", "PBEsol single points without a core hole and with each, in VASP, from a semilocal warm-up, 3 runs (144 atoms): 225 to 1,608 s each on 16 vCPUs (AMD EPYC).", "PBEsol single point without a core hole, in VASP, from a semilocal warm-up (144 atoms): 122 s on 16 vCPUs (AMD EPYC)."]}